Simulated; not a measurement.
{"formula": "B4C", "space_group": "Cm", "property": "an insulator's band gap by Slater's half-occupation idea, a semilocal stand-in for GW", "method": {"name": "the DFT-1/2 method, starting from the crystal as relaxed in r²SCAN", "program": "VASP 6.6.1; Quantum ESPRESSO 7.5 for the free atoms' tabulated potentials", "run_in": "PBEsol-1/2", "in_general": "Ferreira, Marques and Teles's method (2008) adds to PBEsol the change in an atom's potential on losing half an electron, cut off to give the widest gap. It is self-consistent, without spin–orbit coupling. Against Tran and Blaha's measured gaps (2017), ours average 0.3 eV too wide for 32 semiconductors (at worst 1.0), and too narrow for five wide-gap oxides (0.5), seven wide-gap halides (1.0), and copper(I) oxide and halides (0.9). Quantum ESPRESSO's atomic code gives that change in the potential, and VASP the levels. Our own scripts trim the change, add it to the PAW data, choose the shells and radii, and find the band edges.", "caveats": ["Its base functional and its rule for d shells were kept here partly because the alternatives overshot measured gaps further, and this crystal may have been among those compared.", "Real boron carbide has mostly B₁₁C icosahedra and C–B–C chains, and is rhombohedral because the C takes different places in different icosahedra. In this ordered monoclinic model it always takes the same."]}, "caution": "Some of these results are doubtful; see the notes after them.", "values": {"band_gap_in_PBEsol-1/2_in_eV": 3.37, "excess_of_the_least_direct_gap_over_the_band_gap_in_PBEsol-1/2_in_eV": 0.32}, "structure": {"cell": {"a": 8.753, "b": 5.594, "c": 5.045, "beta": 118.8}, "sites": [["B", "2a", 0, 0, 0], ["B", "2a", 0.1852, 0, 0.6568], ["B", "2a", 0.3834, 0, 0.6312], ["B", "2a", 0.6939, 0, 0.8083], ["B", "4b", 0.0249, 0.1625, 0.324], ["B", "4b", 0.1327, 0.2568, 0.1185], ["B", "4b", 0.2509, 0.2543, 0.5141], ["B", "4b", 0.3566, 0.161, 0.304], ["C", "2a", 0.1965, 0, 0.9944], ["C", "2a", 0.5729, 0, 0.9232], ["C", "2a", 0.8177, 0, 0.701]], "relaxed_in": "r²SCAN", "starting_structure": "a calculated one from the Materials Project"}, "notes_on_the_results": {"notes": ["Band gap in PBEsol-1/2, by VASP, on the structure that r²SCAN gave: 3.37 eV, indirect, from the zone-boundary point k = (1, 0, 0) to the zone-boundary point k = (1, 0, −0.5). The least direct gap is 3.69 eV, at the zone-boundary point k = (1, 0, 0). Here k is in the reciprocal axes of the conventional cell.", "In plain PBEsol, the valence top's projection on the atoms' orbitals is 83% B p and 15% C p. A quarter of an electron was taken from B 2p, since its atoms are bonded to corrected atoms and share the hole with them.", "The radius was scanned on a coarser k-mesh, where plain PBEsol gives a gap of 2.87 eV. With B 2p's potential cut off at 1.42, 1.66 and 1.94 Å, the gap is 3.21, 3.36 and 3.35 eV, so 1.78 Å was taken, at the peak of a curve through those.", "With the correction, C 2p holds 20% of the top on that mesh, short of the quarter from which a shell is corrected. Correcting it too would give 3.55 eV there, in place of 3.37. That threshold is only a convention, and a like crystal may fall on its other side.", "With the correction, the projection is 77% B p and 20% C p at the valence top, and 75% B p, 11% B s and 10% C p at the conduction bottom. Both edges have much B p in them. The correction lowers all of a shell's orbitals alike, so the method is unreliable for such a gap.", "Band gap in r²SCAN itself, by our DFT code in the ground state: 3.22 eV, indirect, from the zone-boundary point k = (1, 0, 0) to the zone-boundary point k = (0, 0, 0.5)."], "on_the_method": {"caveats": ["With the correction, the projection is 77% B p and 20% C p at the valence top, and 75% B p, 11% B s and 10% C p at the conduction bottom. Both edges have much B p in them. The correction lowers all of a shell's orbitals alike, so the method is unreliable for such a gap."]}}, "run_times": {"this_calculation": ["VASP, PBEsol-1/2 ground state and band-edge search, with the coarser runs that choose the correction (15 atoms, 80 k-points): 3.7 min on 16 vCPUs (AMD EPYC)."]}}